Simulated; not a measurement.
{"formula": "Ca2ScNi3As4", "space_group": "P-4m2", "property": "optical response and colour of a metal", "method": {"name": "r²SCAN", "program": "dft", "known_error": "In our tests on 21 metals, its reflectance near 633 nm missed the measured one by 4 percentage points in the median, but by 19 to 28 in copper, TiN and AuAl₂, and in an earlier test by 38 in VN."}, "notes": ["The spectrum is that of independent particles, without local fields or spin–orbit coupling. The free electrons' damping isn't calculated, but taken as 0.1 eV. The transitions between bands are smeared by 0.1 eV, and their lifetimes, which would smooth peaks and dips, are left out.", "A reflectance is a flat surface's at normal incidence, and the colour is that of its mirror reflection in daylight. They and ε are means over polarisations. The film is free-standing and has that mean ε, and the sunlight is AM1.5G. The sphere is far smaller than the wavelength, and a value for a range is a mean over photon energy. The dip is the lowest clear local minimum from 390 to 750 nm, and its place is only rough.", "The lowest plasmon is taken as the first energy at which ε₁ rises through zero with an ε₂ under 2, or under 5 if that zero is sharp. The strongest peak of energy loss can lie far higher. Over 8 eV ε₁ often grazes zero, so the plasmon can be many eV wide, and another zero could have counted. Its energy hasn't been tested against measurement."], "structure": {"cell": {"a": 4.17, "c": 10.203}, "sites": [["Ca", "2g", 0, 0.5, 0.2717], ["Sc", "1a", 0, 0, 0], ["Ni", "1b", 0.5, 0.5, 0], ["Ni", "2g", 0, 0.5, 0.6099], ["As", "1c", 0.5, 0.5, 0.5], ["As", "1d", 0, 0, 0.5], ["As", "2g", 0, 0.5, 0.8464]], "relaxed_in": "r²SCAN", "starting_structure": "a calculated one from the Alexandria database"}, "values": {"unscreened_plasma_energy_of_free_electrons_eV": 2.81, "least_unscreened_plasma_energy_over_polarisations_eV": 1.22, "polarisation_of_plasmon_and_onset": "across c", "lowest_plasmon_eV": 16.96, "interband_onset_eV": null, "reflectance_percent": {"450 nm": 36, "550 nm": 37, "633 nm": 40, "650 nm": 40}, "permittivity_at_633_nm": {"ε1": 4.7, "ε2": 11}, "dip_in_reflectance": {"wavelength_nm": 460, "reflectance_percent": 36}, "interband_ε2": {"0.5 eV": 48, "0.75 eV": 19, "1 eV": 11, "1.25 eV": 10, "1.5 eV": 9.6, "2 eV": 11, "3 eV": 11, "5 eV": 8.2}, "colour_CIELAB": {"L*": 68, "a*": 0, "b*": 0, "C*": 0}, "sunlight_absorbed_by_an_opaque_piece_percent": 55, "daylight_through_a_10_nm_film_percent": 38, "width_of_hyperbolic_range_eV": 0.08, "absorption_of_a_small_sphere_in_water_um2_per_um3": {"400 to 700 nm": 15, "700 to 1350 nm": 9.4}, "mean_interband_ε2_from_800_to_2500_nm": 16}, "ground_state": {"method": "r²SCAN", "program": "dft", "energy_above_hull_meV_per_atom": 98, "magnetic_order": "none"}, "notes_on_the_results": {"notes": ["The free electrons' plasma energy is 2.81 eV (3.3 across c and 1.2 along c). The plasmon is given for light polarised across c, where the crystal conducts best. That polarisation's ε₁ first rises through zero at 1.44 eV, but with an ε₂ of 8.9 that is too damped to count as a plasmon. The lowest zero that is sharp, or has little loss, is the plasmon at 16.96 eV.", "Up to 8 eV, the mean ε₂ of the transitions between bands has a local peak of 12 at 4.4 eV. For light polarised across c, the ε₂ of the transitions between bands is already over 1 at 0.3 eV, the lowest energy that is looked at, so no onset is given. A clear window, in which it stays under 1 just above the plasmon, is looked for only where the plasmon lies under 5 eV.", "Between 0.5 and 5 eV, a small sphere of it in water absorbs with its most prominent peak at 1.35 eV, where its cross-section for each volume is 12 μm² per μm³ and ε is −1.7 + 8.9i for the polarisation that absorbs most. By 5 eV that cross-section has risen further, to 52. The sphere's plasmon needs ε₁ near −3.5 and a small ε₂.", "From 0.93 eV to 1.01 eV the crystal is hyperbolic: ε₁ is negative for one polarisation and positive for another, and in both larger in size than ε₂. The loss matters least at 0.96 eV, where ε is −16 + 13i across c and 9.6 + 8.2i along c. Its lower end is set by the positive ε₁, and just beyond it ε is 7.7 + 7.9i along c. Its upper end is set by the negative ε₁, and just beyond it ε is −12 + 12i across c."]}, "run_times": {"this_property": ["r²SCAN single point with independent-particle optics (10 atoms, 384 k-points, 192-point k-mesh for the optics, 156 bands, k·p interpolation between the k-points): 88 s on 4 vCPUs (AMD EPYC)."]}}